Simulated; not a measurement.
{"formula": "La5Sc2Mg", "space_group": "I4mm", "property": "orbital make-up of the electronic states", "method": {"name": "r²SCAN, with Löwdin's projections of the states", "program": "our DFT code", "known_error": "In our tests on 61 crystals, our DFT code and VASP agreed within 0.05 eV on a centre and 1 point on a share nine times in ten, but another choice of orbitals often changes a share by 10 to 60% of itself, and typically moves a centre by 0.1 eV, or by 0.3 for an early metal's d and 0.7 for a metal's p."}, "notes": ["Our DFT code projects the states on free atoms' orbitals, made orthogonal by Löwdin's method, and our own script averages over energy, so counts and shares are approximate.", "A shell's centre is the mean energy of the middle 80% of its filled states, over all its element's atoms, and its marks are the means around their 10% and 90% points. Its count includes its share of the bonds, so a formally empty shell has one too.", "Energies are from the Fermi level, and states are counted down to −12 eV, or −17 for La 5d and Sc 3d. A shell may have gaps between its marks, so its centre is a mean and needn't be a level. Weight in a distant band can pull a mark far out, and the centre too.", "Densities of states are of both spins, and are converged to about 5%, except beside narrow peaks and in dips. Those at the Fermi level are averaged over about 0.1 eV, so beside a steep edge they take in its tail.", "The rest of the states lies in shells that aren't named, such as most elements' outer s, or in no orbital, as between the atoms. Most metals' empty p shells aren't projected on, so their neighbours' counts and shares take in part of that weight.", "The d shells of La and Sc are wide enough to take in part of the neighbours' states, so their weight in the filled states and at the Fermi level can be too high.", "The f shell of La is empty in the free atom, so its count is mixed in from other states, and its weight in the filled states and at the Fermi level depends much on the projection."], "caution": "The crystal's structure or ground state is in some doubt; see the notes after the results.", "structure": {"cell": {"a": 7.295, "c": 9.589}, "sites": [["La", "2a", 0, 0, 0], ["La", "8c", 0.2272, 0.2272, 0.2926], ["Sc", "4b", 0, 0.5, 0.0397], ["Mg", "2a", 0, 0, 0.5646]], "relaxed_in": "r²SCAN", "starting_structure": "a calculated one from the Alexandria database"}, "values": {"filled_shells": {"La 5d": {"electrons_per_atom": 2.6, "centre_eV": -0.99, "lower_mark_eV": -2.3, "upper_mark_eV": -0.3}, "La 4f": {"electrons_per_atom": 0.1, "centre_eV": -0.6, "lower_mark_eV": -1.5, "upper_mark_eV": -0.1}, "Sc 3d": {"electrons_per_atom": 1.5, "centre_eV": -0.7, "lower_mark_eV": -1.6, "upper_mark_eV": -0.2}}, "states_at_the_fermi_level_per_eV_per_atom": 0.93, "mean_states_per_eV_per_atom_in_ranges_from_the_fermi_level": {"−1.5 to 0 eV": 1.35, "−0.3 to 0 eV": 1.02, "0 to 0.3 eV": 1.01, "0 to 1.5 eV": 1.65}, "shares_at_the_fermi_level_percent": {"La 5d": 53, "Sc 3d": 28, "La 4f": 7, "the rest": 13}, "states_at_the_fermi_level_per_eV_per_atom_of_its_element": {"La 5d": 0.78, "La 4f": 0.1, "Sc 3d": 1.02}}, "ground_state": {"method": "r²SCAN", "program": "our DFT code", "energy_above_hull_meV_per_atom": 89, "magnetic_order": "none"}, "notes_on_the_results": {"notes": ["Within 1.5 eV of the Fermi level the density of states, per eV and atom and averaged over about 0.1 eV, is highest (2.07) at +0.60 eV. Within 1.5 eV of the Fermi level it is lowest (0.73) at the lower end of that range.", "The remaining notes are on the crystal's structure and ground state.", "The crystal's relaxation moved far from the starting structure."]}, "run_times": {"this_property": ["Our DFT code, r²SCAN single point with density of states (8 atoms, 7×7×7 k-mesh, 13×13×13 k-mesh for the density of states): 23 s on 16 vCPUs (AMD EPYC)."]}}